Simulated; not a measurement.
{"formula": "NiV3S6", "space_group": "P-1", "property": "Bader charges", "method": {"name": "r²SCAN, with Bader's analysis of the density", "program": "our DFT code", "known_error": "In our tests on over 100 crystals, our DFT code's and VASP's mean charges of an element differed by 0.01 e in the median, and by about 0.3 e at most, in perchlorates, where our DFT code's match a calculation with all the electrons."}, "notes": ["A Bader charge is not an oxidation state: in a salt it's usually smaller, and in an alloy it also counts how the atoms share the space.", "Our own script averages the atoms' charges, and gives any maximum of the density on a bond between two like atoms of a non-metal or metalloid to those atoms.", "Electrons between the atoms, as in an electride, count as an atom's unless the density has a maximum there.", "The remaining notes are on the crystal's structure and ground state.", "Without a U, r²SCAN can turn an insulating sulfide or selenide with moments into a metal, as r²SCAN did GaV₄S₈ in our tests, though most such metals had no gap in HSE06 either.", "r²SCAN can give a metal moments that are too large, or that the real one lacks, and can choose the wrong order."], "caution": "The crystal's structure or ground state is in some doubt; see the notes after the results.", "structure": {"cell": {"a": 5.821, "b": 5.845, "c": 6.478, "alpha": 64.73, "beta": 64.58, "gamma": 60.82}, "sites": [["Ni", "1a", 0, 0, 0], ["V", "1h", 0.5, 0.5, 0.5], ["V", "2i", 0.1948, 0.1797, 0.4768], ["S", "2i", 0.0877, 0.7658, 0.7348], ["S", "2i", 0.2451, 0.5914, 0.2488], ["S", "2i", 0.4109, 0.0905, 0.7535]], "relaxed_in": "r²SCAN", "starting_structure": "a calculated one from the Materials Project"}, "values": {"mean_charges_e": {"Ni": 0.81, "V": 1.55, "S": -0.91}, "mean_basin_volumes_Å3": {"Ni": 10.1, "V": 9.1, "S": 21.6}}, "ground_state": {"method": "r²SCAN", "program": "our DFT code", "energy_above_hull_meV_per_atom": 37, "magnetic_order": "ferrimagnetic"}, "notes_on_the_results": {"notes": ["The remaining notes are on the crystal's structure and ground state.", "The crystal's relaxation began in space group R-3 with 10 atoms in the primitive cell, and didn't keep that symmetry.", "Against the structure on which the magnetic orders were first compared, the lowest one's relaxation strains the crystal by up to 2.3% and shifts atoms by up to 0.14 Å."]}, "run_times": {"this_property": ["Our DFT code, r²SCAN single point with Bader charges (20 atoms, 324 k-points, spin-polarised): 2.8 min on 16 vCPUs (AMD EPYC)."]}}